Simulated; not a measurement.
{"series": "XPS shifts: pairs of H in oxygen vacancies in amorphous In–Ga–Zn oxides with In:Zn = 3:1", "what_changes": "Ga's share of the cations, and the rate of cooling where the members' names differ in it", "about": "These values are gathered from the members' own records, and the series may have further members that aren't given here. A pair of members is compared in the methods that have both. The methods disagree on it if two put it in opposite orders, each by more than any stated margin, and it's otherwise too close to tell if one is within that margin. Signs are counted likewise. A percentage is null where the mean size is within the margin. Agreement between methods doesn't show that they're right.", "quantities": [{"quantity": "the mean over a film of the In 3d shift of the nearest metal to an H on metal at charge 0, with the hole, in eV", "methods_and_checks": ["Plane-wave PAW DFT in VASP 6.6.1, with the potentials In_d, Ga_d_GW, Zn, O and H, at 450 eV, in a periodic amorphous cell of about 72 metal atoms, made self-consistent at the one k-point (¼, ¼, ¼). Each run begins with a rough one in PBEsol, which in a charged cell gives a BRMIX warning, as it starts from neutral atoms. Every run is a single point at a structure that r²SCAN relaxed in our DFT code, in a cell that a learned potential had quenched. A defect's structure is a minimum from a search about one site. It needn't be the lowest there, nor its charge the stable one. The cell has one defect for about 100 O, and a uniform background cancels any charge. Its O are matched to the perfect film's by the least movement, which also names any vacant site, and a distance from the defect is from the nearest of that site and its H. r²SCAN and LAK are meta-GGAs, and HSE06 is a screened hybrid. A shift is a core electron's binding energy, as XPS sees it, less its element's mean in the perfect cell. An initial-state shift has no hole, and is that of the depth of r²SCAN's 1s level, for the metals too. A shift with the hole comes from the cost in total energy of taking an electron from one atom's O 1s, In 3d, Ga 2p or Zn 2p shell and out of the cell, while the valence electrons relax, without spin, and the atoms and the other core electrons are held. That cost less the 1s level's depth is set against its mean over eight O, or two atoms of that metal, drawn at random from the perfect cell, and the difference is added to the initial-state shift. A defect's cell is aligned with the perfect one on the levels of the half of the atoms that lie furthest from the defect. The atoms described are any hydroxyl's O, the nearest metal to any H on metal and, where electrons are trapped, the nearby metal or pair of metals whose spheres gain most s electrons in r²SCAN. Beside an H, those must also match the metals that hold the electrons in our DFT code. If that leaves no O or no metal, the most changed one is added, which is that within 4 Å whose 1s level the defect moves most, up or down. In, Ga and Zn count as bonded to O within 2.65, 2.35 and 2.5 Å, and to H within 2.45, 2.2 and 2.25, and H to O within 1.3. An initial-state shift can have the wrong sign beside a defect: in our first 450 or so defects, r²SCAN's hole added 0.4 to 1.0 eV at a hydroxyl, and took 0.3 to 1.0 eV from a metal with trapped electrons, 0.2 ± 0.1 from a hydride's metal and 0.1 ± 0.2 from an O beside a vacancy. Beside a charged defect that was alone, with no free carriers, the shifts would be roughly 0.2 eV higher for each positive charge and lower for each negative one, which can be 100% of them, and that isn't added. The few drawn atoms leave the zero of the shifts with a hole unsure by about 0.04 eV, or 8% of a shift of 0.5 eV. In five defects' cells, a cutoff of 600 eV or four k-points moved r²SCAN's shifts by at most 0.01 eV, or 2% of their mean size. Between gases, such shifts were within about 5% of those of PySCF with all electrons, though each metal had only two or three gases. No larger cell was tried, and no second code has repeated a film. Against hydroxyls' measured O 1s shifts in eight crystalline hydroxides and oxyhydroxides, r²SCAN's were 14% (0.16 eV) off on average, mostly too small, which passes our bar of 25%. LAK's and HSE06's were 12% off. In amorphous InGaZnO₄, ZnGa₂O₄ and ZnAl₂O₄, seven separations of O 1s from a metal's line, less the same in that metal's own oxide, were 92% (0.23 eV) off in r²SCAN, which misses that bar, though the sources themselves scatter by 0.1 to 0.3 eV. The shifts of metal–metal bonds in GaSe and InSe had the right sign and were 33% too small, but are too few for a test. No shift at a vacancy or a hydride was checked. Sites with no such form, which can be most of them, give no value. Two sites that lead to one form count once, and a quantity is over those that have it in all its methods. The methods share their atoms, so they can agree on a difference that is only the sample's scatter."], "members": [{"member": "In:Ga:Zn = 3:1:1, cooled at 10 K/ps", "note": "Over 6 values, with a standard error of about 0.16. In 1, the form relaxes to another structure in HSE06.", "r²SCAN": 0.11, "LAK": 0.11, "HSE06": 0.1}, {"member": "In:Ga:Zn = 3:2:1, cooled at 10 K/ps", "note": "Over 6 values, with a standard error of about 0.19.", "r²SCAN": -0.07, "LAK": -0.08, "HSE06": -0.09}], "agreement": {"margin": 0.27, "all methods": {"on_each_member's_sign": {"agree": 0, "disagree": 0, "too_close_to_tell": 2}, "on_each_pair's_order": {"agree": 0, "disagree": 0, "too_close_to_tell": 1}}, "LAK against r²SCAN": {"on_each_member's_sign": {"agree": 0, "disagree": 0, "too_close_to_tell": 2}, "on_each_pair's_order": {"agree": 0, "disagree": 0, "too_close_to_tell": 1}, "mean_difference": -0.005, "mean_absolute_difference_as_percent_of_the_mean_size": null, "mean_absolute_difference_in_changes_between_members_as_percent_of_their_mean_size": null}, "HSE06 against r²SCAN": {"on_each_member's_sign": {"agree": 0, "disagree": 0, "too_close_to_tell": 2}, "on_each_pair's_order": {"agree": 0, "disagree": 0, "too_close_to_tell": 1}, "mean_difference": -0.015, "mean_absolute_difference_as_percent_of_the_mean_size": null, "mean_absolute_difference_in_changes_between_members_as_percent_of_their_mean_size": null}}}, {"quantity": "the mean over a film of the O 1s shift of a hydroxyl's O at charge +2, with the hole, in eV", "methods_and_checks": ["Plane-wave PAW DFT in VASP 6.6.1, with the potentials In_d, Ga_d_GW, Zn, O and H, at 450 eV, in a periodic amorphous cell of about 72 metal atoms, made self-consistent at the one k-point (¼, ¼, ¼). Each run begins with a rough one in PBEsol, which in a charged cell gives a BRMIX warning, as it starts from neutral atoms. Every run is a single point at a structure that r²SCAN relaxed in our DFT code, in a cell that a learned potential had quenched. A defect's structure is a minimum from a search about one site. It needn't be the lowest there, nor its charge the stable one. The cell has one defect for about 100 O, and a uniform background cancels any charge. Its O are matched to the perfect film's by the least movement, which also names any vacant site, and a distance from the defect is from the nearest of that site and its H. r²SCAN and LAK are meta-GGAs, and HSE06 is a screened hybrid. A shift is a core electron's binding energy, as XPS sees it, less its element's mean in the perfect cell. An initial-state shift has no hole, and is that of the depth of r²SCAN's 1s level, for the metals too. A shift with the hole comes from the cost in total energy of taking an electron from one atom's O 1s, In 3d, Ga 2p or Zn 2p shell and out of the cell, while the valence electrons relax, without spin, and the atoms and the other core electrons are held. That cost less the 1s level's depth is set against its mean over eight O, or two atoms of that metal, drawn at random from the perfect cell, and the difference is added to the initial-state shift. A defect's cell is aligned with the perfect one on the levels of the half of the atoms that lie furthest from the defect. The atoms described are any hydroxyl's O, the nearest metal to any H on metal and, where electrons are trapped, the nearby metal or pair of metals whose spheres gain most s electrons in r²SCAN. Beside an H, those must also match the metals that hold the electrons in our DFT code. If that leaves no O or no metal, the most changed one is added, which is that within 4 Å whose 1s level the defect moves most, up or down. In, Ga and Zn count as bonded to O within 2.65, 2.35 and 2.5 Å, and to H within 2.45, 2.2 and 2.25, and H to O within 1.3. An initial-state shift can have the wrong sign beside a defect: in our first 450 or so defects, r²SCAN's hole added 0.4 to 1.0 eV at a hydroxyl, and took 0.3 to 1.0 eV from a metal with trapped electrons, 0.2 ± 0.1 from a hydride's metal and 0.1 ± 0.2 from an O beside a vacancy. Beside a charged defect that was alone, with no free carriers, the shifts would be roughly 0.2 eV higher for each positive charge and lower for each negative one, which can be 100% of them, and that isn't added. The few drawn atoms leave the zero of the shifts with a hole unsure by about 0.04 eV, or 8% of a shift of 0.5 eV. In five defects' cells, a cutoff of 600 eV or four k-points moved r²SCAN's shifts by at most 0.01 eV, or 2% of their mean size. Between gases, such shifts were within about 5% of those of PySCF with all electrons, though each metal had only two or three gases. No larger cell was tried, and no second code has repeated a film. Against hydroxyls' measured O 1s shifts in eight crystalline hydroxides and oxyhydroxides, r²SCAN's were 14% (0.16 eV) off on average, mostly too small, which passes our bar of 25%. LAK's and HSE06's were 12% off. In amorphous InGaZnO₄, ZnGa₂O₄ and ZnAl₂O₄, seven separations of O 1s from a metal's line, less the same in that metal's own oxide, were 92% (0.23 eV) off in r²SCAN, which misses that bar, though the sources themselves scatter by 0.1 to 0.3 eV. The shifts of metal–metal bonds in GaSe and InSe had the right sign and were 33% too small, but are too few for a test. No shift at a vacancy or a hydride was checked. Sites with no such form, which can be most of them, give no value. Two sites that lead to one form count once, and a quantity is over those that have it in all its methods. The methods share their atoms, so they can agree on a difference that is only the sample's scatter."], "members": [{"member": "In:Ga:Zn = 3:1:1, cooled at 10 K/ps", "note": "Over 8 values, with a standard error of about 0.16. In 1, the form leaves a lasting rearrangement of the film.", "r²SCAN": 1.46, "LAK": 1.6, "HSE06": 1.47}, {"member": "In:Ga:Zn = 3:2:1, cooled at 10 K/ps", "note": "Over 8 values, with a standard error of about 0.12.", "r²SCAN": 1.66, "LAK": 1.79, "HSE06": 1.68}], "agreement": {"margin": 0.23, "all methods": {"on_each_member's_sign": {"agree": 2, "disagree": 0}, "on_each_pair's_order": {"agree": 0, "disagree": 0, "too_close_to_tell": 1}}, "LAK against r²SCAN": {"on_each_member's_sign": {"agree": 2, "disagree": 0}, "on_each_pair's_order": {"agree": 0, "disagree": 0, "too_close_to_tell": 1}, "mean_difference": 0.135, "mean_absolute_difference_as_percent_of_the_mean_size": 8.7, "mean_absolute_difference_in_changes_between_members_as_percent_of_their_mean_size": null}, "HSE06 against r²SCAN": {"on_each_member's_sign": {"agree": 2, "disagree": 0}, "on_each_pair's_order": {"agree": 0, "disagree": 0, "too_close_to_tell": 1}, "mean_difference": 0.015, "mean_absolute_difference_as_percent_of_the_mean_size": 1.0, "mean_absolute_difference_in_changes_between_members_as_percent_of_their_mean_size": null}}}, {"quantity": "the mean over a film of the O 1s shift of the most changed O within 4 Å at charge 0, with the hole, in eV", "methods_and_checks": ["Plane-wave PAW DFT in VASP 6.6.1, with the potentials In_d, Ga_d_GW, Zn, O and H, at 450 eV, in a periodic amorphous cell of about 72 metal atoms, made self-consistent at the one k-point (¼, ¼, ¼). Each run begins with a rough one in PBEsol, which in a charged cell gives a BRMIX warning, as it starts from neutral atoms. Every run is a single point at a structure that r²SCAN relaxed in our DFT code, in a cell that a learned potential had quenched. A defect's structure is a minimum from a search about one site. It needn't be the lowest there, nor its charge the stable one. The cell has one defect for about 100 O, and a uniform background cancels any charge. Its O are matched to the perfect film's by the least movement, which also names any vacant site, and a distance from the defect is from the nearest of that site and its H. r²SCAN and LAK are meta-GGAs, and HSE06 is a screened hybrid. A shift is a core electron's binding energy, as XPS sees it, less its element's mean in the perfect cell. An initial-state shift has no hole, and is that of the depth of r²SCAN's 1s level, for the metals too. A shift with the hole comes from the cost in total energy of taking an electron from one atom's O 1s, In 3d, Ga 2p or Zn 2p shell and out of the cell, while the valence electrons relax, without spin, and the atoms and the other core electrons are held. That cost less the 1s level's depth is set against its mean over eight O, or two atoms of that metal, drawn at random from the perfect cell, and the difference is added to the initial-state shift. A defect's cell is aligned with the perfect one on the levels of the half of the atoms that lie furthest from the defect. The atoms described are any hydroxyl's O, the nearest metal to any H on metal and, where electrons are trapped, the nearby metal or pair of metals whose spheres gain most s electrons in r²SCAN. Beside an H, those must also match the metals that hold the electrons in our DFT code. If that leaves no O or no metal, the most changed one is added, which is that within 4 Å whose 1s level the defect moves most, up or down. In, Ga and Zn count as bonded to O within 2.65, 2.35 and 2.5 Å, and to H within 2.45, 2.2 and 2.25, and H to O within 1.3. An initial-state shift can have the wrong sign beside a defect: in our first 450 or so defects, r²SCAN's hole added 0.4 to 1.0 eV at a hydroxyl, and took 0.3 to 1.0 eV from a metal with trapped electrons, 0.2 ± 0.1 from a hydride's metal and 0.1 ± 0.2 from an O beside a vacancy. Beside a charged defect that was alone, with no free carriers, the shifts would be roughly 0.2 eV higher for each positive charge and lower for each negative one, which can be 100% of them, and that isn't added. The few drawn atoms leave the zero of the shifts with a hole unsure by about 0.04 eV, or 8% of a shift of 0.5 eV. In five defects' cells, a cutoff of 600 eV or four k-points moved r²SCAN's shifts by at most 0.01 eV, or 2% of their mean size. Between gases, such shifts were within about 5% of those of PySCF with all electrons, though each metal had only two or three gases. No larger cell was tried, and no second code has repeated a film. Against hydroxyls' measured O 1s shifts in eight crystalline hydroxides and oxyhydroxides, r²SCAN's were 14% (0.16 eV) off on average, mostly too small, which passes our bar of 25%. LAK's and HSE06's were 12% off. In amorphous InGaZnO₄, ZnGa₂O₄ and ZnAl₂O₄, seven separations of O 1s from a metal's line, less the same in that metal's own oxide, were 92% (0.23 eV) off in r²SCAN, which misses that bar, though the sources themselves scatter by 0.1 to 0.3 eV. The shifts of metal–metal bonds in GaSe and InSe had the right sign and were 33% too small, but are too few for a test. No shift at a vacancy or a hydride was checked. Sites with no such form, which can be most of them, give no value. Two sites that lead to one form count once, and a quantity is over those that have it in all its methods. The methods share their atoms, so they can agree on a difference that is only the sample's scatter."], "members": [{"member": "In:Ga:Zn = 3:1:1, cooled at 10 K/ps", "note": "Over 8 values, with a standard error of about 0.20. In 1, the form relaxes to another structure in HSE06. In 1, the form leaves a lasting rearrangement of the film.", "r²SCAN": 0.0, "LAK": -0.01, "HSE06": 0.0}, {"member": "In:Ga:Zn = 3:2:1, cooled at 10 K/ps", "note": "Over 8 values, with a standard error of about 0.22. In 2, the form leaves a lasting rearrangement of the film.", "r²SCAN": -0.09, "LAK": -0.09, "HSE06": -0.09}], "agreement": {"margin": 0.3, "all methods": {"on_each_member's_sign": {"agree": 0, "disagree": 0, "too_close_to_tell": 2}, "on_each_pair's_order": {"agree": 0, "disagree": 0, "too_close_to_tell": 1}}, "LAK against r²SCAN": {"on_each_member's_sign": {"agree": 0, "disagree": 0, "too_close_to_tell": 2}, "on_each_pair's_order": {"agree": 0, "disagree": 0, "too_close_to_tell": 1}, "mean_difference": -0.005, "mean_absolute_difference_as_percent_of_the_mean_size": null, "mean_absolute_difference_in_changes_between_members_as_percent_of_their_mean_size": null}, "HSE06 against r²SCAN": {"on_each_member's_sign": {"agree": 0, "disagree": 0, "too_close_to_tell": 2}, "on_each_pair's_order": {"agree": 0, "disagree": 0, "too_close_to_tell": 1}, "mean_difference": 0.0, "mean_absolute_difference_as_percent_of_the_mean_size": null, "mean_absolute_difference_in_changes_between_members_as_percent_of_their_mean_size": null}}}, {"quantity": "the mean over a film of the change from the perfect film in the mean initial-state shift of the O other than a hydroxyl's within 4 Å of the defect at charge +2, in eV", "methods_and_checks": ["Plane-wave PAW DFT in VASP 6.6.1, with the potentials In_d, Ga_d_GW, Zn, O and H, at 450 eV, in a periodic amorphous cell of about 72 metal atoms, made self-consistent at the one k-point (¼, ¼, ¼). Each run begins with a rough one in PBEsol, which in a charged cell gives a BRMIX warning, as it starts from neutral atoms. Every run is a single point at a structure that r²SCAN relaxed in our DFT code, in a cell that a learned potential had quenched. A defect's structure is a minimum from a search about one site. It needn't be the lowest there, nor its charge the stable one. The cell has one defect for about 100 O, and a uniform background cancels any charge. Its O are matched to the perfect film's by the least movement, which also names any vacant site, and a distance from the defect is from the nearest of that site and its H. r²SCAN and LAK are meta-GGAs, and HSE06 is a screened hybrid. A shift is a core electron's binding energy, as XPS sees it, less its element's mean in the perfect cell. An initial-state shift has no hole, and is that of the depth of r²SCAN's 1s level, for the metals too. A shift with the hole comes from the cost in total energy of taking an electron from one atom's O 1s, In 3d, Ga 2p or Zn 2p shell and out of the cell, while the valence electrons relax, without spin, and the atoms and the other core electrons are held. That cost less the 1s level's depth is set against its mean over eight O, or two atoms of that metal, drawn at random from the perfect cell, and the difference is added to the initial-state shift. A defect's cell is aligned with the perfect one on the levels of the half of the atoms that lie furthest from the defect. The atoms described are any hydroxyl's O, the nearest metal to any H on metal and, where electrons are trapped, the nearby metal or pair of metals whose spheres gain most s electrons in r²SCAN. Beside an H, those must also match the metals that hold the electrons in our DFT code. If that leaves no O or no metal, the most changed one is added, which is that within 4 Å whose 1s level the defect moves most, up or down. In, Ga and Zn count as bonded to O within 2.65, 2.35 and 2.5 Å, and to H within 2.45, 2.2 and 2.25, and H to O within 1.3. An initial-state shift can have the wrong sign beside a defect: in our first 450 or so defects, r²SCAN's hole added 0.4 to 1.0 eV at a hydroxyl, and took 0.3 to 1.0 eV from a metal with trapped electrons, 0.2 ± 0.1 from a hydride's metal and 0.1 ± 0.2 from an O beside a vacancy. Beside a charged defect that was alone, with no free carriers, the shifts would be roughly 0.2 eV higher for each positive charge and lower for each negative one, which can be 100% of them, and that isn't added. The few drawn atoms leave the zero of the shifts with a hole unsure by about 0.04 eV, or 8% of a shift of 0.5 eV. In five defects' cells, a cutoff of 600 eV or four k-points moved r²SCAN's shifts by at most 0.01 eV, or 2% of their mean size. Between gases, such shifts were within about 5% of those of PySCF with all electrons, though each metal had only two or three gases. No larger cell was tried, and no second code has repeated a film. Against hydroxyls' measured O 1s shifts in eight crystalline hydroxides and oxyhydroxides, r²SCAN's were 14% (0.16 eV) off on average, mostly too small, which passes our bar of 25%. LAK's and HSE06's were 12% off. In amorphous InGaZnO₄, ZnGa₂O₄ and ZnAl₂O₄, seven separations of O 1s from a metal's line, less the same in that metal's own oxide, were 92% (0.23 eV) off in r²SCAN, which misses that bar, though the sources themselves scatter by 0.1 to 0.3 eV. The shifts of metal–metal bonds in GaSe and InSe had the right sign and were 33% too small, but are too few for a test. No shift at a vacancy or a hydride was checked. Sites with no such form, which can be most of them, give no value. Two sites that lead to one form count once, and a quantity is over those that have it in all its methods. The methods share their atoms, so they can agree on a difference that is only the sample's scatter."], "members": [{"member": "In:Ga:Zn = 3:1:1, cooled at 10 K/ps", "note": "Over 8 values, with a standard error of about 0.04. In 1, the form leaves a lasting rearrangement of the film.", "r²SCAN": 0.12}, {"member": "In:Ga:Zn = 3:2:1, cooled at 10 K/ps", "note": "Over 8 values, with a standard error of about 0.02.", "r²SCAN": 0.2}]}, {"quantity": "the mean over a film of the change from the perfect film in the mean initial-state shift of the O within 4 Å of the defect at charge 0, in eV", "methods_and_checks": ["Plane-wave PAW DFT in VASP 6.6.1, with the potentials In_d, Ga_d_GW, Zn, O and H, at 450 eV, in a periodic amorphous cell of about 72 metal atoms, made self-consistent at the one k-point (¼, ¼, ¼). Each run begins with a rough one in PBEsol, which in a charged cell gives a BRMIX warning, as it starts from neutral atoms. Every run is a single point at a structure that r²SCAN relaxed in our DFT code, in a cell that a learned potential had quenched. A defect's structure is a minimum from a search about one site. It needn't be the lowest there, nor its charge the stable one. The cell has one defect for about 100 O, and a uniform background cancels any charge. Its O are matched to the perfect film's by the least movement, which also names any vacant site, and a distance from the defect is from the nearest of that site and its H. r²SCAN and LAK are meta-GGAs, and HSE06 is a screened hybrid. A shift is a core electron's binding energy, as XPS sees it, less its element's mean in the perfect cell. An initial-state shift has no hole, and is that of the depth of r²SCAN's 1s level, for the metals too. A shift with the hole comes from the cost in total energy of taking an electron from one atom's O 1s, In 3d, Ga 2p or Zn 2p shell and out of the cell, while the valence electrons relax, without spin, and the atoms and the other core electrons are held. That cost less the 1s level's depth is set against its mean over eight O, or two atoms of that metal, drawn at random from the perfect cell, and the difference is added to the initial-state shift. A defect's cell is aligned with the perfect one on the levels of the half of the atoms that lie furthest from the defect. The atoms described are any hydroxyl's O, the nearest metal to any H on metal and, where electrons are trapped, the nearby metal or pair of metals whose spheres gain most s electrons in r²SCAN. Beside an H, those must also match the metals that hold the electrons in our DFT code. If that leaves no O or no metal, the most changed one is added, which is that within 4 Å whose 1s level the defect moves most, up or down. In, Ga and Zn count as bonded to O within 2.65, 2.35 and 2.5 Å, and to H within 2.45, 2.2 and 2.25, and H to O within 1.3. An initial-state shift can have the wrong sign beside a defect: in our first 450 or so defects, r²SCAN's hole added 0.4 to 1.0 eV at a hydroxyl, and took 0.3 to 1.0 eV from a metal with trapped electrons, 0.2 ± 0.1 from a hydride's metal and 0.1 ± 0.2 from an O beside a vacancy. Beside a charged defect that was alone, with no free carriers, the shifts would be roughly 0.2 eV higher for each positive charge and lower for each negative one, which can be 100% of them, and that isn't added. The few drawn atoms leave the zero of the shifts with a hole unsure by about 0.04 eV, or 8% of a shift of 0.5 eV. In five defects' cells, a cutoff of 600 eV or four k-points moved r²SCAN's shifts by at most 0.01 eV, or 2% of their mean size. Between gases, such shifts were within about 5% of those of PySCF with all electrons, though each metal had only two or three gases. No larger cell was tried, and no second code has repeated a film. Against hydroxyls' measured O 1s shifts in eight crystalline hydroxides and oxyhydroxides, r²SCAN's were 14% (0.16 eV) off on average, mostly too small, which passes our bar of 25%. LAK's and HSE06's were 12% off. In amorphous InGaZnO₄, ZnGa₂O₄ and ZnAl₂O₄, seven separations of O 1s from a metal's line, less the same in that metal's own oxide, were 92% (0.23 eV) off in r²SCAN, which misses that bar, though the sources themselves scatter by 0.1 to 0.3 eV. The shifts of metal–metal bonds in GaSe and InSe had the right sign and were 33% too small, but are too few for a test. No shift at a vacancy or a hydride was checked. Sites with no such form, which can be most of them, give no value. Two sites that lead to one form count once, and a quantity is over those that have it in all its methods. The methods share their atoms, so they can agree on a difference that is only the sample's scatter."], "members": [{"member": "In:Ga:Zn = 3:1:1, cooled at 10 K/ps", "note": "Over 8 values, with a standard error of about 0.04. In 1, the form relaxes to another structure in HSE06. In 1, the form leaves a lasting rearrangement of the film.", "r²SCAN": 0.01}, {"member": "In:Ga:Zn = 3:2:1, cooled at 10 K/ps", "note": "Over 8 values, with a standard error of about 0.05. In 2, the form leaves a lasting rearrangement of the film.", "r²SCAN": 0.04}]}, {"quantity": "the mean over a film of the change from the perfect film in the number of the cell's O other than a hydroxyl's with an initial-state shift of over +0.8 eV at charge +2", "methods_and_checks": ["Plane-wave PAW DFT in VASP 6.6.1, with the potentials In_d, Ga_d_GW, Zn, O and H, at 450 eV, in a periodic amorphous cell of about 72 metal atoms, made self-consistent at the one k-point (¼, ¼, ¼). Each run begins with a rough one in PBEsol, which in a charged cell gives a BRMIX warning, as it starts from neutral atoms. Every run is a single point at a structure that r²SCAN relaxed in our DFT code, in a cell that a learned potential had quenched. A defect's structure is a minimum from a search about one site. It needn't be the lowest there, nor its charge the stable one. The cell has one defect for about 100 O, and a uniform background cancels any charge. Its O are matched to the perfect film's by the least movement, which also names any vacant site, and a distance from the defect is from the nearest of that site and its H. r²SCAN and LAK are meta-GGAs, and HSE06 is a screened hybrid. A shift is a core electron's binding energy, as XPS sees it, less its element's mean in the perfect cell. An initial-state shift has no hole, and is that of the depth of r²SCAN's 1s level, for the metals too. A shift with the hole comes from the cost in total energy of taking an electron from one atom's O 1s, In 3d, Ga 2p or Zn 2p shell and out of the cell, while the valence electrons relax, without spin, and the atoms and the other core electrons are held. That cost less the 1s level's depth is set against its mean over eight O, or two atoms of that metal, drawn at random from the perfect cell, and the difference is added to the initial-state shift. A defect's cell is aligned with the perfect one on the levels of the half of the atoms that lie furthest from the defect. The atoms described are any hydroxyl's O, the nearest metal to any H on metal and, where electrons are trapped, the nearby metal or pair of metals whose spheres gain most s electrons in r²SCAN. Beside an H, those must also match the metals that hold the electrons in our DFT code. If that leaves no O or no metal, the most changed one is added, which is that within 4 Å whose 1s level the defect moves most, up or down. In, Ga and Zn count as bonded to O within 2.65, 2.35 and 2.5 Å, and to H within 2.45, 2.2 and 2.25, and H to O within 1.3. An initial-state shift can have the wrong sign beside a defect: in our first 450 or so defects, r²SCAN's hole added 0.4 to 1.0 eV at a hydroxyl, and took 0.3 to 1.0 eV from a metal with trapped electrons, 0.2 ± 0.1 from a hydride's metal and 0.1 ± 0.2 from an O beside a vacancy. Beside a charged defect that was alone, with no free carriers, the shifts would be roughly 0.2 eV higher for each positive charge and lower for each negative one, which can be 100% of them, and that isn't added. The few drawn atoms leave the zero of the shifts with a hole unsure by about 0.04 eV, or 8% of a shift of 0.5 eV. In five defects' cells, a cutoff of 600 eV or four k-points moved r²SCAN's shifts by at most 0.01 eV, or 2% of their mean size. Between gases, such shifts were within about 5% of those of PySCF with all electrons, though each metal had only two or three gases. No larger cell was tried, and no second code has repeated a film. Against hydroxyls' measured O 1s shifts in eight crystalline hydroxides and oxyhydroxides, r²SCAN's were 14% (0.16 eV) off on average, mostly too small, which passes our bar of 25%. LAK's and HSE06's were 12% off. In amorphous InGaZnO₄, ZnGa₂O₄ and ZnAl₂O₄, seven separations of O 1s from a metal's line, less the same in that metal's own oxide, were 92% (0.23 eV) off in r²SCAN, which misses that bar, though the sources themselves scatter by 0.1 to 0.3 eV. The shifts of metal–metal bonds in GaSe and InSe had the right sign and were 33% too small, but are too few for a test. No shift at a vacancy or a hydride was checked. Sites with no such form, which can be most of them, give no value. Two sites that lead to one form count once, and a quantity is over those that have it in all its methods. The methods share their atoms, so they can agree on a difference that is only the sample's scatter."], "members": [{"member": "In:Ga:Zn = 3:1:1, cooled at 10 K/ps", "note": "Over 8 values, with a standard error of about 0.42. In 1, the form leaves a lasting rearrangement of the film.", "r²SCAN": 0.38}, {"member": "In:Ga:Zn = 3:2:1, cooled at 10 K/ps", "note": "Over 8 values, with a standard error of about 0.40.", "r²SCAN": 0.88}]}, {"quantity": "the mean over a film of the change from the perfect film in the number of the cell's O with an initial-state shift of over +0.8 eV at charge 0", "methods_and_checks": ["Plane-wave PAW DFT in VASP 6.6.1, with the potentials In_d, Ga_d_GW, Zn, O and H, at 450 eV, in a periodic amorphous cell of about 72 metal atoms, made self-consistent at the one k-point (¼, ¼, ¼). Each run begins with a rough one in PBEsol, which in a charged cell gives a BRMIX warning, as it starts from neutral atoms. Every run is a single point at a structure that r²SCAN relaxed in our DFT code, in a cell that a learned potential had quenched. A defect's structure is a minimum from a search about one site. It needn't be the lowest there, nor its charge the stable one. The cell has one defect for about 100 O, and a uniform background cancels any charge. Its O are matched to the perfect film's by the least movement, which also names any vacant site, and a distance from the defect is from the nearest of that site and its H. r²SCAN and LAK are meta-GGAs, and HSE06 is a screened hybrid. A shift is a core electron's binding energy, as XPS sees it, less its element's mean in the perfect cell. An initial-state shift has no hole, and is that of the depth of r²SCAN's 1s level, for the metals too. A shift with the hole comes from the cost in total energy of taking an electron from one atom's O 1s, In 3d, Ga 2p or Zn 2p shell and out of the cell, while the valence electrons relax, without spin, and the atoms and the other core electrons are held. That cost less the 1s level's depth is set against its mean over eight O, or two atoms of that metal, drawn at random from the perfect cell, and the difference is added to the initial-state shift. A defect's cell is aligned with the perfect one on the levels of the half of the atoms that lie furthest from the defect. The atoms described are any hydroxyl's O, the nearest metal to any H on metal and, where electrons are trapped, the nearby metal or pair of metals whose spheres gain most s electrons in r²SCAN. Beside an H, those must also match the metals that hold the electrons in our DFT code. If that leaves no O or no metal, the most changed one is added, which is that within 4 Å whose 1s level the defect moves most, up or down. In, Ga and Zn count as bonded to O within 2.65, 2.35 and 2.5 Å, and to H within 2.45, 2.2 and 2.25, and H to O within 1.3. An initial-state shift can have the wrong sign beside a defect: in our first 450 or so defects, r²SCAN's hole added 0.4 to 1.0 eV at a hydroxyl, and took 0.3 to 1.0 eV from a metal with trapped electrons, 0.2 ± 0.1 from a hydride's metal and 0.1 ± 0.2 from an O beside a vacancy. Beside a charged defect that was alone, with no free carriers, the shifts would be roughly 0.2 eV higher for each positive charge and lower for each negative one, which can be 100% of them, and that isn't added. The few drawn atoms leave the zero of the shifts with a hole unsure by about 0.04 eV, or 8% of a shift of 0.5 eV. In five defects' cells, a cutoff of 600 eV or four k-points moved r²SCAN's shifts by at most 0.01 eV, or 2% of their mean size. Between gases, such shifts were within about 5% of those of PySCF with all electrons, though each metal had only two or three gases. No larger cell was tried, and no second code has repeated a film. Against hydroxyls' measured O 1s shifts in eight crystalline hydroxides and oxyhydroxides, r²SCAN's were 14% (0.16 eV) off on average, mostly too small, which passes our bar of 25%. LAK's and HSE06's were 12% off. In amorphous InGaZnO₄, ZnGa₂O₄ and ZnAl₂O₄, seven separations of O 1s from a metal's line, less the same in that metal's own oxide, were 92% (0.23 eV) off in r²SCAN, which misses that bar, though the sources themselves scatter by 0.1 to 0.3 eV. The shifts of metal–metal bonds in GaSe and InSe had the right sign and were 33% too small, but are too few for a test. No shift at a vacancy or a hydride was checked. Sites with no such form, which can be most of them, give no value. Two sites that lead to one form count once, and a quantity is over those that have it in all its methods. The methods share their atoms, so they can agree on a difference that is only the sample's scatter."], "members": [{"member": "In:Ga:Zn = 3:1:1, cooled at 10 K/ps", "note": "Over 8 values, with a standard error of about 0.46. In 1, the form relaxes to another structure in HSE06. In 1, the form leaves a lasting rearrangement of the film.", "r²SCAN": 0.0}, {"member": "In:Ga:Zn = 3:2:1, cooled at 10 K/ps", "note": "Over 8 values, with a standard error of about 0.49. In 2, the form leaves a lasting rearrangement of the film.", "r²SCAN": 0.75}]}]}